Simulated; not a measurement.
{"formula": "CaGd2S2F4", "space_group": "I4/mmm", "property": "magnetic ground state among collinear orders", "method": {"name": "r²SCAN", "program": "dft", "known_error": "On compounds whose moments are Gd's in our tests, it told rightly whether a magnet has a net moment or is an antiferromagnet in 74 of 88, and gave a net moment to 14 of the 68 antiferromagnets. Its competing phases and elements may have used any of our builds. Put on one zero, their energies agreed within 0.13 meV per atom in nine of ten, but about one magnetic run in fifty ended in another state."}, "notes": ["The moments are spins alone, and a site's is that within a sphere whose radius is about 0.4 of its atom's shortest bond.", "The gap in r²SCAN is typically 20 to 30% too narrow, by our tests."], "caution": "Some of these results are doubtful; see the notes after them.", "values": {"magnetic_order": "antiferromagnetic", "kind_of_order_is_decided_in_this_method": true, "net_moment_μB_per_formula_unit": 0.0, "site_moments_μB": {"Gd": [6.93, -6.93]}, "list_of_orders": [{"order": "the ground state's order (spins opposed in half of the Gd–Gd pairs at 3.84 Å, half at 4.60 Å, all at 5.43 Å and all at 5.85 Å)", "energy_meV_per_magnetic_atom": -0.9}, {"order": "spins opposed in half of the Gd–Gd pairs at 3.84 Å, half at 4.60 Å, all at 5.43 Å and none at 5.85 Å", "energy_meV_per_magnetic_atom": -0.9}, {"order": "spins opposed in none of the Gd–Gd pairs at 3.84 Å, none at 4.60 Å, none at 5.43 Å and all at 5.85 Å", "energy_meV_per_magnetic_atom": 0.0}, {"order": "parallel spins", "energy_meV_per_magnetic_atom": 0}]}, "structure": {"cell": {"a": 3.839, "c": 19.141}, "sites": [["Ca", "2a", 0, 0, 0], ["Gd", "4e", 0, 0, 0.3471], ["S", "4e", 0, 0, 0.1975], ["F", "8g", 0, 0.5, 0.0703]], "relaxed_in": "r²SCAN", "starting_structure": "a calculated one, made by putting other elements into a structure from the Materials Project or the Crystallography Open Database and relaxing it with the learned potential PET-OMat"}, "ground_state": {"method": "r²SCAN", "program": "dft", "energy_above_hull_meV_per_atom": 0}, "notes_on_the_results": {"notes": ["By their coarse meshes of k-points, the list's energies can be several meV off.", "Spins are opposed in half of the Gd–Gd pairs at 3.84 Å and in half at 4.60 Å. The spins form (101) layers 1.1 to 2.6 Å apart, two up and two down. The pairs that S bridges at over 140° are Gd–S–Gd at 5.43 Å (145°), all opposed.", "This is the lowest state found from eight collinear starts. The list's distances and energies, per Gd, are from rougher runs with fewer k-points, on the structure relaxed from parallel spins. With the full k-points, and relaxed only where that promised a gain, this state lies 0.9 meV per Gd below parallel spins. Relaxing this order promised next to no gain, so its structure is the one to which the parallel start relaxed. The list leaves out further states, from +0.6 up."]}}